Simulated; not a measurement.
{"material": "amorphous SiO₂/largely crystalline HfO₂ with an oxide layer of 50% Ge and 50% Lu", "family": "dipole layers between amorphous silica and largely crystalline hafnia", "design": {"dopant": "Ge", "codopant": "Lu", "share": 50}, "added_cations_1e14_per_cm2": {"Ge": 3.63, "Lu": 3.63}, "method": "Learned potentials made this structure. NEP89 quenched the two films, and PET-MAD relaxed them, and then, with every mass set to 25 u, melted the middle of the stack at 5000 K, held it at 3200 K for 4.5 ps, cooled it to 1400 K in 9 ps and then to 100 K, and relaxed it. r²SCAN at 500 eV (PAW, Γ point, dipole correction) then relaxed it for up to 12 steps, towards 0.12 eV/Å. Atoms tagged 0 stayed where the potentials put them, and those tagged 2 moved as one body. The undoped stacks' and crystalline oxides' values were calculated beforehand in the DFT code, with the same PAW files. A threshold shift is the vacuum step of a blank, which is the same stack with a layer of HfO₂, less this stack's.", "check_against_measurements": "This method missed its check: for six elements, differences between mean shifts were 0.32 V off, where 0.25 was allowed and predicting no change gives 0.44. That supports a large change's direction, and not its size. The other quantities are unchecked. No measured shift was compared for Ge. No measured shift was compared for Lu.", "limits": "There is no silicon channel, gate metal or fixed charge, and the layer was put at the interface by hand. The potentials have no explicit long-range electrostatics. PET-MAD's energies favour large dipoles more than r²SCAN's do, so it probably exaggerates differences between layers. The slab's free faces can set its gap. The melt's height is fixed by an assumed volume for each oxide, which the added thickness mostly repeats.", "note": "This is one small glass. Its step scatters from glass to glass by 0.6 to 1.2 V, depending on the layer, so only the mean of many is a prediction. A state's shares are as the DFT code divides it among the atoms, and another division would give other shares.", "zero_of_the_shifts": "The blank only adds HfO₂ to HfO₂, which should shift nothing, yet its vacuum step lies 0.26 ± 0.05 V from that of the stack with no layer, for an unknown cause. So the zero of these shifts is unsure by about that much, and those from the blank were mostly more negative than the measured ones. This layer's mean shift is negative from the blank and positive from the stack with no layer, so the calculation doesn't show which way it moves a threshold.", "threshold_shift_of_all_cells_V": {"mean": -0.124, "standard_error": 0.075, "cells": 124, "mean_from_the_stack_with_no_layer": 0.142}, "r2SCAN": {"vacuum_step_hafnia_less_silica_eV": 0.202, "slab_gap_eV": 3.049, "highest_filled_state_shares": {"O": 0.96, "Si": 0.0, "Hf": 0.04, "Ge": 0.0, "Lu": 0.0}, "lowest_empty_state_shares": {"O": 0.62, "Si": 0.1, "Hf": 0.02, "Ge": 0.24, "Lu": 0.03}, "threshold_shift_V": -1.432, "largest_force_left_eV_per_angstrom": 0.119, "dopants": {"Ge": {"effective_coordination_number": 3.79, "oxygen_bond_angstrom": 1.759, "share_of_its_oxygens_on_Si": 0.47, "share_of_its_oxygens_on_Hf": 0.33}, "Lu": {"effective_coordination_number": 5.59, "oxygen_bond_angstrom": 2.212, "share_of_its_oxygens_on_Si": 0.37, "share_of_its_oxygens_on_Hf": 0.47}}, "Si_O_Si_bridges": 43, "oxygens_on_one_Si": 11, "O_O_bonds": 0}, "structure_from_the_learned_potentials": {"cell_angstrom": [10.5, 10.5, 29.0], "elements": "O Si O O Si Si O O O O O Si O Si O Si O O Si O O O O Si Si O Si O Si O Si O O O Si Si O O Si O O O Si O Si O Si Si Si O O O Si Si O O O Si O O O O O O O Si O O O O O O O O O Hf Hf O O O O O O O O Hf O O O O O O O Hf O O O O O O Hf Hf O O O O Hf O Hf Hf O O O Hf Hf O O O O Hf O O O Hf O Hf O O O Hf Hf Hf O Hf O Hf O Hf Hf Hf Hf O O Hf O Ge Ge Lu O O O Lu Ge O Lu Ge O Lu O O O O O O O O", "tags": "1000001100100110001011011011110010101011100100010011000011100010000010102122111222221221122212122111122111111221111212211121222222222211112211111111111111111111111111", "positions_angstrom": [[8.207, 9.559, 9.586], [5.124, 1.172, 6.196], [5.323, 3.706, 8.534], [8.865, 1.651, 5.899], [7.66, 2.62, 6.418], [10.136, 1.412, 6.869], [7.424, 2.567, 12.576], [3.772, 0.228, 10.536], [8.237, 4.099, 6.166], [4.528, 6.225, 8.54], [9.912, 10.251, 11.59], [8.641, 9.618, 8.026], [7.549, 8.554, 5.175], [2.592, 1.83, 13.019], [2.386, 3.036, 11.958], [0.167, 6.698, 8.56], [8.772, 8.165, 7.324], [3.753, 8.69, 9.001], [2.884, 9.966, 9.385], [9.89, 0.076, 7.748], [8.969, 2.143, 10.325], [4.272, 1.291, 12.862], [0.75, 8.021, 7.764], [9.212, 9.259, 12.656], [0.863, 0.196, 11.093], [2.434, 0.303, 8.06], [7.088, 9.006, 10.645], [8.033, 8.435, 11.871], [2.042, 4.257, 10.966], [3.142, 4.24, 9.798], [5.025, 7.752, 8.585], [9.002, 6.321, 5.356], [6.347, 2.156, 10.296], [10.246, 2.674, 7.898], [3.665, 8.697, 14.459], [6.013, 2.256, 8.731], [1.731, 0.582, 12.401], [3.163, 4.462, 7.137], [10.309, 2.535, 9.551], [1.842, 5.599, 11.746], [6.093, 10.064, 11.427], [3.552, 1.296, 5.816], [1.809, 5.321, 6.835], [4.819, 7.327, 14.847], [9.44, 5.14, 6.384], [1.423, 5.681, 8.388], [2.34, 0.419, 6.45], [7.663, 2.844, 11.04], [8.935, 7.883, 5.716], [7.305, 10.165, 7.302], [1.557, 9.518, 10.22], [7.985, 4.429, 10.543], [4.047, 4.688, 8.529], [1.264, 8.144, 6.215], [5.156, 1.198, 7.834], [0.493, 4.634, 6.114], [6.154, 7.977, 9.777], [4.568, 10.397, 11.924], [0.877, 1.45, 10.053], [9.471, 5.82, 7.862], [0.996, 1.225, 6.044], [10.416, 8.448, 5.311], [10.47, 8.267, 13.189], [2.024, 6.709, 5.968], [6.22, 2.295, 5.706], [6.49, 9.203, 6.253], [7.465, 2.416, 8.022], [5.609, 8.139, 7.109], [10.088, 6.73, 10.091], [2.268, 9.375, 5.928], [0.396, 3.964, 10.265], [5.518, 10.246, 5.519], [4.46, 5.09, 23.775], [3.992, 0.92, 18.189], [6.945, 10.338, 22.008], [8.42, 3.339, 23.395], [5.813, 1.531, 17.412], [8.231, 8.268, 19.809], [2.0, 4.996, 15.003], [1.695, 3.336, 22.009], [4.462, 8.588, 23.772], [6.942, 3.34, 22.012], [9.667, 3.347, 21.807], [4.463, 1.589, 23.772], [8.294, 5.906, 18.263], [5.83, 5.09, 22.302], [4.42, 10.341, 21.815], [8.73, 0.296, 18.252], [7.757, 8.578, 16.277], [1.695, 6.836, 22.011], [2.02, 1.584, 23.822], [9.715, 1.591, 23.761], [10.366, 7.255, 17.894], [0.581, 5.086, 22.294], [2.584, 7.385, 16.955], [7.274, 8.59, 23.823], [2.019, 5.083, 23.824], [10.067, 3.293, 18.094], [2.963, 5.191, 19.525], [4.695, 1.98, 15.871], [1.368, 3.843, 19.214], [0.584, 8.585, 22.292], [4.416, 6.841, 21.817], [5.762, 5.381, 20.058], [10.294, 8.73, 15.846], [4.135, 9.191, 12.943], [0.043, 1.351, 18.262], [7.124, 1.168, 15.779], [6.426, 5.234, 18.198], [0.585, 1.585, 22.291], [7.275, 1.588, 23.822], [2.299, 9.942, 14.777], [1.393, 4.96, 17.488], [1.48, 8.45, 18.319], [4.424, 10.222, 19.71], [2.02, 8.587, 23.823], [6.754, 6.154, 16.161], [6.944, 6.838, 22.013], [1.697, 10.336, 22.006], [9.585, 6.845, 19.74], [6.014, 1.06, 19.992], [8.722, 10.077, 13.936], [9.713, 5.091, 23.768], [8.978, 6.853, 16.512], [9.715, 8.587, 23.763], [8.421, 6.837, 23.396], [4.415, 3.344, 21.817], [9.667, 6.84, 21.807], [7.273, 5.088, 23.825], [3.165, 3.335, 23.401], [8.421, 10.337, 23.393], [5.832, 1.588, 22.301], [9.67, 10.339, 21.807], [3.167, 10.335, 23.398], [0.527, 8.304, 20.1], [7.474, 10.008, 19.685], [0.866, 1.897, 20.007], [4.142, 6.673, 19.798], [3.167, 6.835, 23.401], [5.833, 8.589, 22.3], [8.724, 10.497, 15.899], [5.734, 8.772, 20.245], [0.262, 5.178, 20.173], [5.812, 8.307, 16.659], [5.268, 7.043, 18.104], [9.5, 5.251, 10.913], [0.967, 8.841, 14.596], [2.816, 1.018, 16.308], [2.177, 2.2, 14.5], [2.302, 7.652, 14.238], [1.358, 10.289, 17.751], [0.464, 3.556, 16.078], [2.601, 5.7, 16.495], [1.776, 2.442, 17.452], [0.851, 6.027, 13.536], [5.325, 5.618, 15.184], [6.413, 3.333, 17.855], [6.004, 2.316, 14.133], [4.464, 9.496, 15.699], [5.626, 4.37, 14.096], [4.294, 5.103, 16.554], [10.13, 1.367, 16.1], [6.1, 9.882, 18.01], [9.872, 5.588, 15.375], [9.642, 5.292, 12.581], [3.214, 8.552, 19.43]]}, "structure_after_r2SCAN": {"cell_angstrom": [10.5, 10.5, 29.0], "elements": "O Si O O Si Si O O O O O Si O Si O Si O O Si O O O O Si Si O Si O Si O Si O O O Si Si O O Si O O O Si O Si O Si Si Si O O O Si Si O O O Si O O O O O O O Si O O O O O O O O O Hf Hf O O O O O O O O Hf O O O O O O O Hf O O O O O O Hf Hf O O O O Hf O Hf Hf O O O Hf Hf O O O O Hf O O O Hf O Hf O O O Hf Hf Hf O Hf O Hf O Hf Hf Hf Hf O O Hf O Ge Ge Lu O O O Lu Ge O Lu Ge O Lu O O O O O O O O", "tags": "1000001100100110001011011011110010101011100100010011000011100010000010102122111222221221122212122111122111111221111212211121222222222211112211111111111111111111111111", "positions_angstrom": [[8.219, 9.558, 9.57], [5.124, 1.172, 6.196], [5.323, 3.706, 8.534], [8.865, 1.651, 5.899], [7.66, 2.62, 6.418], [10.136, 1.412, 6.869], [7.558, 2.586, 12.533], [3.815, 0.324, 10.442], [8.237, 4.099, 6.166], [4.528, 6.225, 8.54], [9.915, 10.307, 11.472], [8.641, 9.618, 8.026], [7.549, 8.554, 5.175], [2.628, 1.896, 12.939], [2.356, 3.094, 11.898], [0.167, 6.698, 8.56], [8.772, 8.165, 7.324], [3.753, 8.69, 9.001], [2.912, 9.983, 9.376], [9.89, 0.076, 7.748], [8.982, 2.159, 10.27], [4.298, 1.388, 12.752], [0.75, 8.021, 7.764], [9.24, 9.335, 12.576], [0.885, 0.237, 11.05], [2.434, 0.303, 8.06], [7.097, 9.022, 10.624], [8.047, 8.469, 11.846], [2.032, 4.306, 10.905], [3.14, 4.204, 9.758], [5.025, 7.752, 8.585], [9.002, 6.321, 5.356], [6.361, 2.187, 10.292], [10.246, 2.674, 7.898], [3.788, 8.809, 14.323], [6.013, 2.256, 8.731], [1.738, 0.644, 12.36], [3.163, 4.462, 7.137], [10.333, 2.556, 9.538], [1.878, 5.696, 11.596], [6.144, 10.158, 11.324], [3.552, 1.296, 5.816], [1.809, 5.321, 6.835], [4.936, 7.461, 14.643], [9.44, 5.14, 6.384], [1.423, 5.681, 8.388], [2.34, 0.419, 6.45], [7.7, 2.873, 10.998], [8.935, 7.883, 5.716], [7.305, 10.165, 7.302], [1.605, 9.539, 10.229], [8.002, 4.458, 10.496], [4.047, 4.688, 8.529], [1.264, 8.144, 6.215], [5.156, 1.198, 7.834], [0.493, 4.634, 6.114], [6.157, 7.986, 9.766], [4.624, 10.503, 11.822], [0.916, 1.482, 10.005], [9.471, 5.82, 7.862], [0.996, 1.225, 6.044], [10.416, 8.448, 5.311], [10.534, 8.382, 13.071], [2.024, 6.709, 5.968], [6.22, 2.295, 5.706], [6.49, 9.203, 6.253], [7.465, 2.416, 8.022], [5.609, 8.139, 7.109], [10.065, 6.765, 10.068], [2.268, 9.375, 5.928], [0.399, 3.995, 10.224], [5.518, 10.246, 5.519], [4.67, 5.289, 23.54], [4.152, 1.082, 18.028], [7.155, 10.538, 21.772], [8.63, 3.539, 23.159], [5.982, 1.712, 17.296], [8.444, 8.457, 19.57], [2.206, 5.145, 14.781], [1.905, 3.535, 21.773], [4.672, 8.787, 23.536], [7.152, 3.54, 21.776], [9.877, 3.547, 21.572], [4.673, 1.788, 23.536], [8.476, 6.094, 18.056], [6.04, 5.289, 22.066], [4.63, 10.54, 21.579], [8.897, 0.454, 18.015], [7.927, 8.734, 16.1], [1.905, 7.035, 21.775], [2.23, 1.783, 23.586], [9.925, 1.79, 23.525], [10.575, 7.411, 17.672], [0.791, 5.286, 22.058], [2.766, 7.543, 16.726], [7.484, 8.79, 23.587], [2.229, 5.283, 23.588], [10.244, 3.464, 17.884], [3.165, 5.375, 19.281], [4.823, 2.184, 15.768], [1.568, 4.016, 19.011], [0.794, 8.784, 22.056], [4.626, 7.041, 21.581], [5.97, 5.566, 19.83], [10.437, 8.943, 15.692], [4.204, 9.277, 12.784], [0.21, 1.534, 18.076], [7.246, 1.338, 15.638], [6.62, 5.409, 17.975], [0.795, 1.785, 22.055], [7.485, 1.788, 23.586], [2.455, 10.06, 14.66], [1.578, 5.104, 17.265], [1.667, 8.62, 18.106], [4.597, 10.37, 19.512], [2.23, 8.786, 23.587], [6.928, 6.318, 15.928], [7.154, 7.038, 21.777], [1.907, 10.536, 21.77], [9.789, 7.016, 19.517], [6.204, 1.242, 19.721], [8.756, 10.203, 13.809], [9.923, 5.291, 23.532], [9.155, 7.037, 16.329], [9.925, 8.787, 23.527], [8.631, 7.037, 23.16], [4.625, 3.544, 21.581], [9.878, 7.039, 21.571], [7.483, 5.288, 23.59], [3.375, 3.534, 23.165], [8.631, 10.537, 23.157], [6.042, 1.788, 22.065], [9.881, 10.539, 21.571], [3.377, 10.534, 23.163], [0.73, 8.48, 19.869], [7.658, 10.174, 19.476], [1.047, 2.07, 19.805], [4.344, 6.845, 19.577], [3.377, 7.034, 23.165], [6.043, 8.789, 22.064], [8.857, 10.679, 15.773], [5.94, 8.949, 20.014], [0.468, 5.366, 19.938], [5.987, 8.476, 16.459], [5.456, 7.21, 17.882], [9.5, 5.283, 10.896], [1.092, 9.009, 14.429], [2.983, 1.144, 16.186], [2.247, 2.31, 14.412], [2.396, 7.805, 14.047], [1.52, 10.456, 17.56], [0.643, 3.685, 15.869], [2.792, 5.847, 16.29], [1.942, 2.592, 17.278], [0.953, 6.186, 13.426], [5.498, 5.774, 14.975], [6.641, 3.514, 17.638], [6.084, 2.46, 14.063], [4.638, 9.658, 15.492], [5.784, 4.536, 13.866], [4.486, 5.255, 16.354], [10.27, 1.541, 15.902], [6.267, 10.045, 17.787], [10.073, 5.783, 15.197], [9.727, 5.298, 12.549], [3.408, 8.714, 19.2]]}, "run_times": ["melt and quench of 2 cells with the learned potential PET-MAD, 64 runs (166 atoms): 2,081 to 5,269 s each on 4 vCPUs (AMD EPYC, Intel Xeon).", "r²SCAN relaxation, 128 runs (166 atoms): 111 to 739 s each on 16 vCPUs (AMD EPYC, Intel Xeon).", "HSE06 single point, 4 runs (166 atoms): 415 to 2,049 s each on 16 vCPUs (AMD EPYC, Intel Xeon)."]}